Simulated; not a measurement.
{"formula": "LaAl2", "space_group": "Fd-3m", "property": "the elastic constants, and the bulk, shear and Young's moduli", "method": {"name": "small strains, starting from the crystal as relaxed in LAK", "program": "VASP 6.6.1", "run_in": "LAK", "as_run": ["VASP strained the relaxed crystal, in LAK."], "in_general": "The cell is strained slightly along each independent direction, its atoms are relaxed, and the elastic constants are read from the stresses, in the ground state's own method and magnetic order. The moduli are Hill's means for a dense polycrystal at 0 K. They say how a perfect crystal gives at first, and nothing of when it yields or breaks. Our DFT code, VASP or ABINIT gives the forces and stresses, and our own scripts fit the constants to them. Outside our DFT code they also relax the atoms, and they correct VASP's stress for its cutoff."}, "notes": ["VASP strained the relaxed crystal, in LAK."], "values": {"bulk_modulus_in_GPa": 72, "shear_modulus_in_GPa": 50, "Young's_modulus_in_GPa": 122}, "structure": {"origin_choice": 2, "cell": {"a": 8.193}, "sites": [["La", "8a", 0.125, 0.125, 0.125], ["Al", "16d", 0.5, 0.5, 0.5]], "relaxed_in": "LAK", "starting_structure": "a calculated one from the Materials Project"}, "notes_on_the_results": {"notes": ["Elastic constants in GPa (atoms relaxed under strains of about 2%): C₁₁ = 153, C₁₂ = 31.4, C₄₄ = 44.1.", "A polycrystal, by Hill's mean: bulk modulus 71.8 GPa, shear modulus 50.1 GPa, Young's modulus 122 GPa, Poisson's ratio 0.22."]}, "run_times": {"this_calculation": ["The learned potential PET-OMat, finite-difference Hessian to precondition DFT's relaxation, 2 runs (6 atoms): 9 s each on 4 vCPUs (Intel Xeon).", "VASP, LAK relaxation in a fixed cell for the elastic constants, 2 runs (6 atoms, 12×12×12 k-mesh, 3 steps): 6.7 to 14 min each on 16 vCPUs.", "Together these used 5.6 vCPU-hours."]}}